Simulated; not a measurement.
{"formula": "Mg5Ni", "space_group": "Pmma", "property": "orbital make-up of the electronic states", "method": {"name": "r²SCAN, with Löwdin's projections of the states", "program": "our DFT code", "known_error": "In our tests on 61 crystals, our DFT code and VASP agreed within 0.05 eV on a centre and 1 point on a share nine times in ten, but another choice of orbitals often changes a share by 10 to 60% of itself, and typically moves a centre by 0.1 eV, or by 0.3 for an early metal's d and 0.7 for a metal's p."}, "notes": ["Our DFT code projects the states on free atoms' orbitals, made orthogonal by Löwdin's method, and our own script averages over energy, so counts and shares are approximate.", "A shell's centre is the mean energy of the middle 80% of its filled states, over all its element's atoms, and its marks are the means around their 10% and 90% points. Its count includes its share of the bonds, so a formally empty shell has one too.", "Energies are from the Fermi level, and states are counted down to −12 eV. A shell may have gaps between its marks, so its centre is a mean and needn't be a level. Weight in a distant band can pull a mark far out, and the centre too.", "Densities of states are of both spins, and are converged to about 5%, except beside narrow peaks and in dips. Those at the Fermi level are averaged over about 0.1 eV, so beside a steep edge they take in its tail."], "caution": "Some of these results are doubtful; see the notes after them.", "values": {"filled_shells": {"Ni 3d": {"electrons_per_atom": 9.2, "centre_eV": -1.56, "lower_mark_eV": -2.3, "upper_mark_eV": -0.8}}, "states_at_the_fermi_level_per_eV_per_atom": 0.41, "mean_states_per_eV_per_atom_in_ranges_from_the_fermi_level": {"−1.5 to 0 eV": 0.76, "−0.3 to 0 eV": 0.44, "0 to 0.3 eV": 0.4, "0 to 1.5 eV": 0.37}, "shares_at_the_fermi_level_percent": {"Ni 3d": 19, "the rest": 81}, "states_at_the_fermi_level_per_eV_per_atom_of_its_element": {"Ni 3d": 0.47}}, "structure": {"cell": {"a": 9.335, "b": 3.275, "c": 7.79}, "sites": [["Mg", "2a", 0, 0, 0], ["Mg", "2e", 0.25, 0, 0.4313], ["Mg", "2f", 0.25, 0.5, 0.0859], ["Mg", "4j", 0.0631, 0.5, 0.6848], ["Ni", "2e", 0.25, 0, 0.8214]], "relaxed_in": "r²SCAN", "starting_structure": "a calculated one from the Alexandria database"}, "ground_state": {"method": "r²SCAN", "program": "our DFT code", "energy_above_hull_meV_per_atom": 58, "magnetic_order": "none"}, "notes_on_the_results": {"notes": ["Within 1.5 eV of the Fermi level the density of states, per eV and atom and averaged over about 0.1 eV, is highest (1.67) at −1.25 eV. It stays above half of that from −2.12 to −1.07 eV, which reaches beyond those 1.5 eV. Within 1.5 eV of the Fermi level it is lowest (0.31) at +1.05 eV.", "The rest of the states lies in shells that aren't named, such as most elements' outer s, or in no orbital, as between the atoms. At the Fermi level it is so large that the named shells are a poor description. Most metals' empty p shells aren't projected on, so their neighbours' counts and shares take in part of that weight.", "The remaining notes are on the crystal's structure and ground state.", "Another structure of this formula, one from Alexandria in space group C2/m, lies 18 meV per atom below the crystal."]}, "run_times": {"this_property": ["Our DFT code, r²SCAN single point with density of states (12 atoms, 220 k-points, 1,260-point k-mesh for the density of states): 28 s on 16 vCPUs (Intel Xeon)."]}}